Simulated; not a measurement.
{"formula": "C", "crystal": "diamond", "space_group": "Fd-3m", "property": "how much a point defect lowers the lattice thermal conductivity", "of": {"defect": "Pt on C's site", "site": "8a (0.125, 0.125, 0.125)", "charge": 1, "unpaired_electrons": 1, "guest's_distance_from_that_site_in_r²SCAN_Å": 0.1, "masses_amu": {"Pt": 195.1, "C": 12.0}, "1e20_per_cm3_as_percent_of_the_atoms": 0.056}, "series": ["Defects on C's site in diamond, at a charge of +1, as scatterers of heat", "Pt on C's site in diamond, at each charge, as a scatterer of heat", "Pt on C's site in different crystals, at a charge of +1, as a scatterer of heat"], "method": {"programs": "VASP 6.6.1 for the forces, phono3py 4.13 for three-phonon scattering and the Boltzmann equation, FourPhonon 1.3 for four-phonon scattering, and our own scripts for the sum over the three lowest branches, isotope scattering (by Tamura's formula), relaxations, force constants and T-matrix", "steps": ["The defect's spin and starting structure were taken from a separate search of ours in VASP, among several structures. By that search's energies in r²SCAN, set against HSE06's band edges, this is its stable charge for Fermi levels from 1.39 to 2.64 eV above the valence-band top, in a gap of 5.3 eV.", "It was relaxed in r²SCAN in supercells of 64 and 216 sites, and from r²SCAN's structure in HSE06 and in PBEsol in 64, each at that method's own lattice constants, in a uniform background charge, with its spin held. Since one k-point can distort a defect in the small supercell, r²SCAN relaxed it there with 4 symmetric ones, and the force that one alone then leaves was taken out of the other two methods' first relaxations. Its distances and stretching constants are given for the large supercell in r²SCAN, and for the small one in the other two. ", "In each of those, force constants were calculated for the guest and its first neighbours, and for any far-moved or spin-bearing atoms and their neighbours, by moves of ±0.02 Å, with symmetry used for equivalent atoms. In r²SCAN's small supercell that was done for the nearest 17 atoms, out to about the second neighbours, and every method takes the outer ones' part from there. HSE06 and PBEsol take the change from the small supercell to the large one from r²SCAN. Further out, to about 7 Å, the change in the force constants comes from the defect's strain and the pure crystal's third-order constants.", "Each phonon's rate of scattering is the T-matrix's, which holds to all orders for one defect in an endless crystal (after Mingo and others, 2010). It's averaged over the defect's orientations, multiplied by the concentration, and added to the phonon's other rates. A rate that is given for a frequency is a weighted mean over the phonons within about 12% of it, each scaled to it as the fourth power (or within about 20% and as the square, for the pure crystal's). So near a sharp resonance it can be far from the rate at that very frequency. Mass and bonds interfere, so their separate parts don't add up to the whole. A resonance here is a frequency at which one scattering channel's phase shift rises through an odd multiple of π/2, where that channel scatters as strongly as it can. It may be sharp or very broad, and is counted only if the shift goes on by at least 0.1π before it falls back. The shifts are found with the crystal's spectrum smoothed over about 0.2% of its highest frequency, so a resonance that needs a sharper feature of that spectrum, such as a flat band's edge, isn't counted. In 200 tests on coarser grids of frequencies and wavevectors, 96% gave the same result within 3%. In the others the lowest resonance moved by up to 60%, or was found on only one grid.", "The pure crystal was relaxed in each method, at 0 K and with no thermal expansion. HSE06's was relaxed in r²SCAN with the hybrid's change in the forces and stress added, as found in a supercell of 64 atoms.", "Its harmonic force constants come from moving each atom by ±0.02 Å, in r²SCAN in a supercell of 216 atoms. HSE06's and PBEsol's are those, plus the method's own difference from r²SCAN in 64 atoms. Each supercell has one k-point, away from Γ, and a cutoff of 420 eV.", "Its third- and fourth-order constants were fitted to the forces in small, randomly shaken supercells, in r²SCAN and in PBEsol. HSE06 has no fit of its own. It takes r²SCAN's, with the third order multiplied by 1.06, the ratio of the two methods' cubic forces in one shaken supercell.", "The conductivity is the lattice's alone, with three-phonon, four-phonon and natural isotope scattering, and is a mean over directions unless one is named. Relaxation times were summed over a mesh of 29,791 wavevectors, except in the three lowest branches, which our own script summed over 6,000 distinct ones that crowd towards Γ. There the three- and four-phonon rates are interpolated, with the three-phonon ones near Γ calculated on meshes two and four times as fine. For longer waves than were calculated, both are taken to fall as the square of the frequency. What the full solution of the Boltzmann equation adds to the relaxation times' result was taken from a mesh of 9,261 wavevectors, and the tunnelling between branches was added."], "known_error": "This method missed our pass mark against measurements at 300 K. For 11 impurities that give few free carriers, r²SCAN's added thermal resistivity is typically off by a factor of 1.6, either way, where the mark was 1.5. The worst three are off by 2.5 to 3, and the conductivity itself typically by 22%. Of 21 pairs of their samples that differ clearly, 15 are in the right order. A twelfth impurity gave no result. It's much worse for dopants that give free carriers. For five in Si, 3C-SiC and GaN, the measured added resistivity is typically four times r²SCAN's, and can be far more, probably because the carriers' own scattering is left out. So these values aren't those of a crystal with that many free carriers. The change in the force constants is cut off beyond the nearest atoms, in every method alike. Against r²SCAN's own forces for a frozen sound wave, on ten dopants, that put the bonds' part of the scattering off by about 10% in the middle of the acoustic band, and by a typical factor of 1.5 (2.7 at worst) at the lowest frequencies tested, either way. Against published calculations of 12 defects, r²SCAN's added resistivity is within 40% for nine. For three shallow dopants it's about two to four times smaller than theirs, which we haven't explained."}, "results": {"r²SCAN": {"mean_conductivity_at_300_K_without_free_carriers_W_per_m_K": {"pure": 2250, "1e17 per cm³": 2210, "1e18 per cm³": 2010, "1e19 per cm³": 1260, "1e20 per cm³": 358, "1e21 per cm³": 71.1}, "defects_per_cm3_that_lower_it_by": {"a tenth": 9e+17, "half": 1.3e+19}, "with_1e20_defects_per_cm3": {"fall_at_300_K_percent": 84, "added_thermal_resistivity_at_300_K_m_K_per_kW": 2.3, "conductivity_at_300_K_with_part_of_the_scattering_W_per_m_K": {"the change of mass alone": 487, "the change of the bonds alone": 475}, "other_conductivities_W_per_m_K": {"at 200 K": {"pure": 4770, "with_defects": 372}, "at 400 K": {"pure": 1540, "with_defects": 370}, "at 600 K": {"pure": 964, "with_defects": 356}, "with boundaries that limit free paths to 20 nm, at 300 K": {"pure": 77.9, "with_defects": 60.4}, "with boundaries that limit free paths to 100 nm, at 300 K": {"pure": 314, "with_defects": 153}, "with boundaries that limit free paths to 1000 nm, at 300 K": {"pure": 1220, "with_defects": 257}}, "below_which_half_of_the_heat_is_carried_by_relaxation_times_at_300_K": {"frequency_THz": {"pure": 14}, "free_path_nm": {"pure": 500}}, "mean_scattering_rates_of_phonons_at_300_K_per_ns": {"4 THz": {"by_the_defects": 1500, "by_their_mass_alone": 33, "by_their_bonds_alone": 2.9, "in_the_pure_crystal": 4.3}, "6 THz": {"by_the_defects": 76, "by_their_mass_alone": 1600, "by_their_bonds_alone": 25, "in_the_pure_crystal": 8.7}, "8 THz": {"by_the_defects": 58, "by_their_mass_alone": 210, "by_their_bonds_alone": 200, "in_the_pure_crystal": 13}, "12 THz": {"by_the_defects": 130, "by_their_mass_alone": 73, "by_their_bonds_alone": 190, "in_the_pure_crystal": 19}, "16 THz": {"by_the_defects": 160, "by_their_mass_alone": 53, "by_their_bonds_alone": 150, "in_the_pure_crystal": 21}, "24 THz": {"by_the_defects": 120, "by_their_mass_alone": 76, "by_their_bonds_alone": 110, "in_the_pure_crystal": 40}}}, "lowest_resonance": {"frequency_THz": 3.9}, "the_guest's_neighbours": [{"to": "4 C", "distance_Å": 1.86, "stretching_constant_eV_per_Å2": 29.3}], "C's_neighbours_in_the_pure_crystal": [{"to": "4 C", "distance_Å": 1.54, "stretching_constant_eV_per_Å2": 13.8}], "principal_stiffnesses_against_moving_that_atom_alone_eV_per_Å2": {"Pt": [46.7, 46.7, 49.9], "C in the pure crystal": [46.2, 46.2, 46.2]}}, "HSE06": {"mean_conductivity_at_300_K_without_free_carriers_W_per_m_K": {"pure": 2510, "1e17 per cm³": 2460, "1e18 per cm³": 2210, "1e19 per cm³": 1340, "1e20 per cm³": 368, "1e21 per cm³": 72.6}, "defects_per_cm3_that_lower_it_by": {"a tenth": 7.6e+17, "half": 1.2e+19}, "with_1e20_defects_per_cm3": {"fall_at_300_K_percent": 85, "added_thermal_resistivity_at_300_K_m_K_per_kW": 2.3, "conductivity_at_300_K_with_part_of_the_scattering_W_per_m_K": {"the change of mass alone": 510, "the change of the bonds alone": 490}, "other_conductivities_W_per_m_K": {"at 200 K": {"pure": 5440, "with_defects": 379}, "at 400 K": {"pure": 1700, "with_defects": 386}, "at 600 K": {"pure": 1060, "with_defects": 378}, "with boundaries that limit free paths to 20 nm, at 300 K": {"pure": 79.3, "with_defects": 61.4}, "with boundaries that limit free paths to 100 nm, at 300 K": {"pure": 323, "with_defects": 155}, "with boundaries that limit free paths to 1000 nm, at 300 K": {"pure": 1300, "with_defects": 261}}, "below_which_half_of_the_heat_is_carried_by_relaxation_times_at_300_K": {"frequency_THz": {"pure": 14}, "free_path_nm": {"pure": 580}}, "mean_scattering_rates_of_phonons_at_300_K_per_ns": {"4 THz": {"by_the_defects": 950, "by_their_mass_alone": 30, "by_their_bonds_alone": 4.5, "in_the_pure_crystal": 3.3}, "6 THz": {"by_the_defects": 65, "by_their_mass_alone": 1600, "by_their_bonds_alone": 47, "in_the_pure_crystal": 6.9}, "8 THz": {"by_the_defects": 58, "by_their_mass_alone": 230, "by_their_bonds_alone": 440, "in_the_pure_crystal": 11}, "12 THz": {"by_the_defects": 150, "by_their_mass_alone": 76, "by_their_bonds_alone": 160, "in_the_pure_crystal": 17}, "16 THz": {"by_the_defects": 160, "by_their_mass_alone": 55, "by_their_bonds_alone": 140, "in_the_pure_crystal": 19}, "24 THz": {"by_the_defects": 120, "by_their_mass_alone": 75, "by_their_bonds_alone": 110, "in_the_pure_crystal": 38}}}, "lowest_resonance": {"frequency_THz": 3.7}, "the_guest's_neighbours": [{"to": "4 C", "distance_Å": 1.85, "stretching_constant_eV_per_Å2": 31.5}], "C's_neighbours_in_the_pure_crystal": [{"to": "4 C", "distance_Å": 1.53, "stretching_constant_eV_per_Å2": 15.6}], "principal_stiffnesses_against_moving_that_atom_alone_eV_per_Å2": {"Pt": [47.0, 47.0, 51.4], "C in the pure crystal": [48.9, 48.9, 48.9]}}, "PBEsol": {"mean_conductivity_at_300_K_without_free_carriers_W_per_m_K": {"pure": 2220, "1e17 per cm³": 2180, "1e18 per cm³": 1960, "1e19 per cm³": 1190, "1e20 per cm³": 331, "1e21 per cm³": 64.3}, "defects_per_cm3_that_lower_it_by": {"a tenth": 7.9e+17, "half": 1.2e+19}, "with_1e20_defects_per_cm3": {"fall_at_300_K_percent": 85, "added_thermal_resistivity_at_300_K_m_K_per_kW": 2.6, "conductivity_at_300_K_with_part_of_the_scattering_W_per_m_K": {"the change of mass alone": 486, "the change of the bonds alone": 423}, "other_conductivities_W_per_m_K": {"at 200 K": {"pure": 4770, "with_defects": 334}, "at 400 K": {"pure": 1510, "with_defects": 348}, "at 600 K": {"pure": 934, "with_defects": 338}, "with boundaries that limit free paths to 20 nm, at 300 K": {"pure": 79.5, "with_defects": 60.9}, "with boundaries that limit free paths to 100 nm, at 300 K": {"pure": 319, "with_defects": 150}, "with boundaries that limit free paths to 1000 nm, at 300 K": {"pure": 1210, "with_defects": 243}}, "below_which_half_of_the_heat_is_carried_by_relaxation_times_at_300_K": {"frequency_THz": {"pure": 14}, "free_path_nm": {"pure": 490}}, "mean_scattering_rates_of_phonons_at_300_K_per_ns": {"4 THz": {"by_the_defects": 320, "by_their_mass_alone": 38, "by_their_bonds_alone": 10, "in_the_pure_crystal": 4.1}, "6 THz": {"by_the_defects": 59, "by_their_mass_alone": 1500, "by_their_bonds_alone": 170, "in_the_pure_crystal": 8.2}, "8 THz": {"by_the_defects": 71, "by_their_mass_alone": 190, "by_their_bonds_alone": 600, "in_the_pure_crystal": 13}, "12 THz": {"by_the_defects": 190, "by_their_mass_alone": 69, "by_their_bonds_alone": 130, "in_the_pure_crystal": 19}, "16 THz": {"by_the_defects": 160, "by_their_mass_alone": 54, "by_their_bonds_alone": 150, "in_the_pure_crystal": 22}, "24 THz": {"by_the_defects": 120, "by_their_mass_alone": 80, "by_their_bonds_alone": 100, "in_the_pure_crystal": 42}}}, "lowest_resonance": {"frequency_THz": 3.3}, "the_guest's_neighbours": [{"to": "4 C", "distance_Å": 1.86, "stretching_constant_eV_per_Å2": 30.1}], "C's_neighbours_in_the_pure_crystal": [{"to": "4 C", "distance_Å": 1.54, "stretching_constant_eV_per_Å2": 14.2}], "principal_stiffnesses_against_moving_that_atom_alone_eV_per_Å2": {"Pt": [45.0, 45.0, 48.1], "C in the pure crystal": [45.1, 45.1, 45.1]}}}, "agreement": "At 300 K, 1e20 of these defects per cm³ lower the mean conductivity by 84% in r²SCAN, 85% in HSE06 and 85% in PBEsol. So the methods agree closely on the added resistivity, whose largest value is 1.11 times the smallest. Beside that of the C that it replaces, the guest's mean stiffness is 3% higher in r²SCAN, 1% lower in HSE06 and 2% higher in PBEsol. In every method the changes of mass and of the bonds scatter about equally. The lowest resonance is at 3.9 THz in r²SCAN, 3.7 THz in HSE06 and 3.3 THz in PBEsol.", "structure": {"host": {"cell_in_Å": {"r²SCAN": {"a": 3.561}, "HSE06": {"a": 3.543}, "PBEsol": {"a": 3.555}}, "sites_in_r²SCAN": [["C", "8a", 0.125, 0.125, 0.125]], "origin_choice": 2, "starting_structure": "a measured one from the Crystallography Open Database"}, "the_guest's_place_in_r²SCAN_as_fractions_of_the_cell": [0.109, 0.141, 0.141], "nearby_atoms_in_r²SCAN_in_Å_from_the_guest_with_x_along_a_and_y_in_the_plane_of_a_and_b": [["Pt", 0.0, 0.0, 0.0], ["C", 1.12, -1.12, 0.97], ["C", 1.12, 0.96, -1.12], ["C", -1.08, 1.08, 1.08], ["C", -0.96, -1.12, -1.12], ["C", 0.04, 1.79, 1.79], ["C", -1.79, -0.04, 1.79], ["C", -1.79, 1.79, -0.04], ["C", -1.76, -1.88, -0.07], ["C", 1.88, 1.76, -0.07], ["C", 0.07, 1.76, -1.88], ["C", -1.76, -0.07, -1.88], ["C", 0.07, -1.88, 1.76], ["C", 1.88, -0.07, 1.76], ["C", 0.05, -1.89, -1.89], ["C", 1.89, -0.05, -1.89], ["C", 1.89, -1.89, -0.05]]}, "notes": {"on all the methods": ["These values are for this defect alone, spread at random, with no clusters or precipitates. The higher concentrations may be far more than the crystal can dissolve.", "A charged defect comes with free carriers or with other defects that balance its charge, and their own scattering is left out, as is any heat that carriers conduct. For a shallow dopant, the free carriers can scatter more than the dopant does.", "Scattering by the defect's spin, or by its hopping between equivalent distortions, is left out.", "Spin–orbit coupling is left out.", "In r²SCAN, the added resistivity at 1e20 per cm³ changes by 1.1% without the finest mesh of wavevectors, by relaxation times, and by 1.1% if the second neighbours' own force constants come from the strain alone.", "The pure crystal's own force constants and scattering rates were calculated once beforehand, in 65 core-hours, which the runs below leave out.", "VASP prints its BRMIX warning once in a charged cell's first, rough run, since that starts from neutral atoms' density. That one is harmless."], "on PBEsol": ["Its highest filled level lies only 0.37 eV below the lowest empty one of that spin. The force constants are sensitive to that gap, and phonons may also scatter by exciting the electrons, which is left out.", "Relaxed with one k-point, it left r²SCAN's structure. So it was relaxed again with 4 symmetric ones, from both structures. The lower result is used, or that from r²SCAN's if they lie within 3 meV. That structure lies within 0.01 Å of r²SCAN's."]}, "run_times": ["r²SCAN relaxation in VASP, 3 runs (64 to 216 atoms): 227 to 959 s each on 32 vCPUs (AMD EPYC, Intel Xeon).", "r²SCAN relaxation in VASP (64 atoms): 52 s on 16 vCPUs (AMD EPYC).", "r²SCAN force constants in VASP (64 atoms): 1,520 s on 16 vCPUs (AMD EPYC).", "the change in the force constants, and the supercell's stability, 6 runs: 1 to 2 s each on 4 vCPUs (AMD EPYC, Intel Xeon).", "r²SCAN force constants in VASP, 4 runs (216 atoms): 1,131 to 7,796 s each on 32 vCPUs (AMD EPYC).", "the T-matrix, and the Boltzmann equation in phono3py, 3 runs: 334 to 441 s each on 16 vCPUs (AMD EPYC, Intel Xeon).", "the scattering's phase shifts, for any resonances, 3 runs: 85 to 103 s each on 16 vCPUs (AMD EPYC, Intel Xeon).", "HSE06 relaxation in VASP (64 atoms): 284 s on 16 vCPUs (AMD EPYC).", "HSE06 single point, with the orbitals' phases, in VASP (64 atoms): 132 s on 16 vCPUs (Intel Xeon).", "HSE06 force constants in VASP (64 atoms): 3,714 s on 16 vCPUs (AMD EPYC).", "PBEsol relaxation in VASP, 4 runs (64 atoms): 30 to 326 s each on 16 vCPUs (AMD EPYC).", "PBEsol force constants in VASP, 3 runs (64 atoms): 522 to 1,278 s each on 16 vCPUs (AMD EPYC, Intel Xeon).", "PBEsol relaxation in VASP, 2 runs (64 atoms): 98 to 241 s each on 32 vCPUs (AMD EPYC, Intel Xeon)."]}